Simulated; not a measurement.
{"formula": "Rb3Y2PaS6", "space_group": "C2/m", "property": "electric field gradients and quadrupole couplings", "method": {"name": "r²SCAN+rVV10", "program": "dft", "known_error": "In our tests on 74 crystals, none a known magnet or with a U, 83 quadrupole couplings lay typically 10% from the measured ones, but small ones can be far off, and in four salts with nearly degenerate d orbitals Fe's Mössbauer splittings were mostly 1.6 to 3 times too large."}, "notes": ["The gradients are for atoms at rest. Vzz is the tensor's principal value of largest size. A coupling is the size of eQVzz/h, for the isotope's tabulated quadrupole moment Q (Stone, IAEA, INDC(NDS)-0833, 2021). A site's number counts its element's sites in the structure's order.", "Spin–orbit coupling is left out, which can move the gradients at and beside Pa. In our tests it moved some heavy elements' by next to nothing, and Bi's in Bi₂Se₃ by over half.", "The gradients are those of the magnetic state, whose order, uneven filling of the orbitals or slight distortion can give a site a gradient or an asymmetry that the structure's symmetry forbids. Where it makes a site's atoms differ, the largest is given. An NQR line leaves out the hyperfine field of that order, which would split it.", "The remaining notes are on the crystal's structure and ground state.", "Few compounds of Pa have been made, so a missing competing phase is likelier than usual.", "A partly filled 5f shell has several states in r²SCAN, and a calculation can end in one that is up to 0.1 eV per atom above the lowest, with another gap and another ranking of the magnetic orders.", "r²SCAN puts the filled 5f levels of protactinium too high and the empty ones too low, which can close a gap.", "r²SCAN+rVV10 can give a metal moments that are too large, or that the real one lacks, and can choose the wrong order."], "caution": "Some of these results are doubtful; see the notes after them.", "values": {"sites": {"Rb1": {"Vzz_1e21_V_per_m2": -6.6, "asymmetry": 0.03, "Vzz_axis": "at 45° to its shortest bond (to S)", "isotope": "87Rb", "quadrupole_coupling_size_MHz": 21.3, "highest_NQR_line_MHz": 10.7}, "Rb2": {"Vzz_1e21_V_per_m2": -6.6, "asymmetry": 0.02, "Vzz_axis": "at 45° to its shortest bond (to S)", "isotope": "87Rb", "quadrupole_coupling_size_MHz": 21.3, "highest_NQR_line_MHz": 10.6}, "Y": {"Vzz_1e21_V_per_m2": 1.75, "asymmetry": 0.01}, "Pa": {"Vzz_1e21_V_per_m2": null}, "S1": {"Vzz_1e21_V_per_m2": -0.99, "asymmetry": 0.42, "isotope": "33S", "quadrupole_coupling_size_MHz": 1.66, "highest_NQR_line_MHz": 0.855}, "S2": {"Vzz_1e21_V_per_m2": -1.0, "asymmetry": 0.41, "isotope": "33S", "quadrupole_coupling_size_MHz": 1.67, "highest_NQR_line_MHz": 0.859}}}, "structure": {"cell": {"a": 7.013, "b": 12.146, "c": 7.979, "beta": 107.04}, "sites": [["Rb", "2a", 0, 0, 0], ["Rb", "4g", 0, 0.3326, 0], ["Y", "4h", 0, 0.1665, 0.5], ["Pa", "2d", 0, 0.5, 0.5], ["S", "4i", 0.2325, 0, 0.6968], ["S", "8j", 0.2321, 0.3334, 0.6964]], "relaxed_in": "r²SCAN+rVV10", "starting_structure": "a calculated one from the Alexandria database"}, "ground_state": {"method": "r²SCAN+rVV10", "program": "dft", "energy_above_hull_meV_per_atom": 35, "magnetic_order": "antiferromagnetic"}, "notes_on_the_results": {"notes": ["In 10²¹ V/m², Vzz comes out as +10.2 (asymmetry 0.08) at Pa. That isn't given as a value, since the f shell may be partly filled, and this calculation can't be relied on for which of its orbitals are filled.", "At Y, S1 and S2, a coarser mesh of k-points may change the gradient by up to a quarter, or by 0.04 × 10²¹ V/m² where it is small.", "The remaining notes are on the crystal's structure and ground state.", "The ground state's moments on protactinium are the spins alone, without the orbital moments that spin–orbit coupling brings. The real moments on protactinium, and their order, may be quite different, or they may vanish."]}, "run_times": {"this_property": ["r²SCAN+rVV10 single point with electric field gradients, 2 runs (24 atoms, spin-polarised): 2.4 min (147 k-points) and 6.3 min (324 k-points) on 16 vCPUs (Intel Xeon)."]}}